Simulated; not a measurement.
{"formula": "Li2NdTmSe4", "space_group": "P2/m", "property": "relaxed structure and formation energy", "method": {"name": "r²SCAN", "program": "our DFT code", "known_error": "On compounds of trivalent lanthanides with 4f in the core in our tests, it missed measured volumes by 1.5% and five formation enthalpies by 0.1 eV per atom on average. Its competing phases and elements may have used any of our builds. Put on one zero, their energies agreed within 0.13 meV per atom in nine of ten, but about one magnetic run in fifty ended in another state."}, "notes": ["A learned potential took the relaxation's first steps, and DFT finished it. No distortion of lower symmetry was looked for, except any that an order of spins or orbitals brings, so the crystal may be unstable against one.", "The hull is built from a list of measured and predicted phases of these elements, in the same method. Most of those were relaxed by a learned potential and then loosely by DFT, which in a few left the potential's cell as it was.", "A label such as Li1 counts that element's sites, in the structure's order.", "The formation energy is relative to bcc Li, double hcp Nd, hcp Tm (taken without spin, though weak 5d moments would lower that metal by about 25 meV per atom in r²SCAN with 4f frozen) and trigonal Se.", "Our list of phases has no other structure of this formula, so none was compared.", "Nd and Tm are calculated as trivalent, with their 4f electrons held in the core, so those moments and levels are left out. Their PAW files are pslibrary's, regenerated with an added f projector that was set by agreement with VASP.", "Holding 4f in the core leaves false steps in formation energy from one lanthanide to the next. The energy above the hull mostly cancels these steps. A frozen 4f shell overstates the lanthanides' contraction. In our r²SCAN tests against measured cells, insulators' volumes were typically 2% too large with Pr or Nd and 1 to 2% too small with Dy to Tm, against 0.5% too large with Y, La or Lu. Tm's empty 4f level may really lie below the conduction band, and narrow the gap.", "The gap in r²SCAN is typically 20 to 30% too narrow, by our tests."], "values": {"formation_energy_eV_per_atom": -1.931, "energy_above_hull_meV_per_atom": 9, "band_gap_eV": 1.85, "gap_is_direct": true, "least_direct_gap_eV": 1.85, "density_g_per_cm3": 5.63, "volume_Å3_per_atom": 23.71, "magnetic_order_without_4f_moments": "none", "dimensions_of_bonding": 3, "is_polar": false, "nearest_neighbours_Å": {"Li–Se": 2.81, "Tm–Se": 2.83, "Nd–Se": 2.93}, "neighbours": {"Li1": "6 Se (4 at 2.90 and 2 at 2.92 Å) [LiSe₆ octahedron, angles 87 to 93°]", "Li2": "6 Se (2 at 2.81 and 4 at 2.82 Å) [LiSe₆ octahedron, angles 87 to 93°]", "Nd": "6 Se (4 at 2.93 and 2 at 2.94 Å) [NdSe₆ octahedron]", "Tm": "6 Se (2 at 2.83 and 4 at 2.84 Å) [TmSe₆ octahedron]", "Se1": "3 Li (2 at 2.82 and 1 at 2.92 Å), 1 Tm at 2.83 Å and 2 Nd at 2.93 Å", "Se2": "3 Li (1 at 2.81 and 2 at 2.90 Å), 2 Tm at 2.84 Å and 1 Nd at 2.94 Å"}, "lowest_mixture_of_other_formulas": [{"formula": "LiTmSe2", "space_group": "R-3m", "share_of_atoms": 0.5, "formation_energy_eV_per_atom": -1.961, "structure_is_by_analogy": true}, {"formula": "Nd2Se3", "space_group": "Pnma", "share_of_atoms": 0.312, "formation_energy_eV_per_atom": -2.213, "structure_is_by_analogy": true}, {"formula": "Li2Se", "space_group": "Fm-3m", "share_of_atoms": 0.188, "formation_energy_eV_per_atom": -1.429, "structure_is_from": "the Materials Project"}], "energy_above_that_mixture_meV_per_atom": 9}, "structure": {"cell": {"a": 6.923, "b": 4.1, "c": 7.112, "beta": 110.01}, "sites": [["Li", "1a", 0, 0, 0], ["Li", "1f", 0, 0.5, 0.5], ["Nd", "1e", 0.5, 0.5, 0], ["Tm", "1g", 0.5, 0, 0.5], ["Se", "2m", 0.2443, 0, 0.737], ["Se", "2n", 0.2497, 0.5, 0.2603]], "relaxed_in": "r²SCAN", "before_relaxation": {"source": "a calculated one from the Alexandria database", "space_group": "P2/m", "cell": {"a": 6.929, "b": 4.115, "c": 7.131, "beta": 110.02}, "sites": [["Li", "1a", 0, 0, 0], ["Li", "1f", 0, 0.5, 0.5], ["Nd", "1e", 0.5, 0.5, 0], ["Tm", "1g", 0.5, 0, 0.5], ["Se", "2m", 0.2425, 0, 0.7372], ["Se", "2n", 0.2475, 0.5, 0.2591]]}}, "notes_on_the_results": {"notes": ["Through its 6 Se, Li1 shares edges with 6 Li, 4 Nd and 2 Tm, and corners with 6 Tm. Through its 6 Se, Li2 shares edges with 6 Li, 2 Nd and 4 Tm, and corners with 6 Nd. Through its 6 Se, Nd shares edges with 6 Li, 2 Nd and 4 Tm, and corners with 6 Li. Through its 6 Se, Tm shares edges with 6 Li, 4 Nd and 2 Tm, and corners with 6 Li.", "No moments survive from a start with parallel spins.", "The band gap is direct, at Γ. The conduction bands are as low at the zone-boundary point k = (0.5, 0.5, −0.5), to within 0.01 eV. Here k is in the reciprocal axes of the conventional cell."]}, "run_times": {"relaxation_and_ground_state": ["The learned potential PET-OMat, first guess at the structure, which DFT may not use (8 atoms): 9 s on 4 vCPUs (AMD EPYC).", "Our DFT code, r²SCAN single point, 2 runs (8 atoms): 15 s (54 k-points, spin-polarised) and 20 s (224 k-points) on 4 vCPUs (Intel Xeon).", "Our DFT code, r²SCAN relaxation (8 atoms, 54 k-points, 6 steps): 30 s on 4 vCPUs (Intel Xeon).", "Our DFT code, r²SCAN single point with band energies, 3 runs (8 atoms, 54 k-points): from 8 s (bands at 8 k-points) to 28 s (bands at 114 k-points) on 4 vCPUs (Intel Xeon), summing to 46 s.", "Together these used 8.0 vCPU-minutes."]}}